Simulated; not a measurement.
{"formula": "Sc2PSe", "space_group": "R-3m", "property": "orbital make-up of the electronic states", "method": {"name": "r²SCAN, with Löwdin's projections of the states", "program": "our DFT code", "known_error": "In our tests on 61 crystals, our DFT code and VASP agreed within 0.05 eV on a centre and 1 point on a share nine times in ten, but another choice of orbitals often changes a share by 10 to 60% of itself, and typically moves a centre by 0.1 eV, or by 0.3 for an early metal's d and 0.7 for a metal's p."}, "notes": ["Our DFT code projects the states on free atoms' orbitals, made orthogonal by Löwdin's method, and our own script averages over energy, so counts and shares are approximate.", "A shell's centre is the mean energy of the middle 80% of its filled states, over all its element's atoms, and its marks are the means around their 10% and 90% points. Its count includes its share of the bonds, so a formally empty shell has one too.", "Energies are from the Fermi level, and states are counted down to −17 eV. A shell may have gaps between its marks, so its centre is a mean and needn't be a level. Weight in a distant band can pull a mark far out, and the centre too.", "Densities of states are of both spins, and are converged to about 5%, except beside narrow peaks and in dips. Those at the Fermi level are averaged over about 0.1 eV, so beside a steep edge they take in its tail.", "The rest of the states lies in shells that aren't named, such as most elements' outer s, or in no orbital, as between the atoms. Most metals' empty p shells aren't projected on, so their neighbours' counts and shares take in part of that weight.", "The d shell of Sc is wide enough to take in part of the neighbours' states, so its weight in the filled states and at the Fermi level can be too high.", "These states are calculated without spin–orbit coupling, which would split Se 4p."], "caution": "The crystal's structure or ground state is in some doubt; see the notes after the results.", "values": {"filled_shells": {"Sc 3d": {"electrons_per_atom": 1.9, "centre_eV": -3.32, "lower_mark_eV": null, "upper_mark_eV": -0.3}, "P 3p": {"electrons_per_atom": 4.1, "centre_eV": -3.59, "lower_mark_eV": -5.4, "upper_mark_eV": -2.6}, "Se 4p": {"electrons_per_atom": 4.8, "centre_eV": -4.65, "lower_mark_eV": -6.0, "upper_mark_eV": -3.1}}, "states_at_the_fermi_level_per_eV_per_atom": 0.39, "mean_states_per_eV_per_atom_in_ranges_from_the_fermi_level": {"−1.5 to 0 eV": 0.17, "−0.3 to 0 eV": 0.36, "0 to 0.3 eV": 0.43, "0 to 1.5 eV": 0.72}, "shares_at_the_fermi_level_percent": {"Sc 3d": 86, "Se 4p": 5, "P 3p": 4, "the rest": 6}, "states_at_the_fermi_level_per_eV_per_atom_of_its_element": {"Sc 3d": 0.67, "P 3p": 0.057, "Se 4p": 0.071}}, "structure": {"cell": {"a": 3.789, "c": 18.916}, "sites": [["Sc", "6c", 0, 0, 0.258], ["P", "3a", 0, 0, 0], ["Se", "3b", 0, 0, 0.5]], "relaxed_in": "r²SCAN", "starting_structure": "a calculated one from the Alexandria database"}, "ground_state": {"method": "r²SCAN", "program": "our DFT code", "energy_above_hull_meV_per_atom": 12, "magnetic_order": "none"}, "notes_on_the_results": {"notes": ["Part of Sc 3d lies far down, among the s bands, which pull its lower mark down to −8.3 eV, so that isn't given as a value.", "Within 1.5 eV of the Fermi level the density of states, per eV and atom and averaged over about 0.1 eV, is highest (1.42) at the upper end of that range. Within 1.5 eV of the Fermi level it is lowest (0.012) at −1.45 eV.", "The remaining notes are on the crystal's structure and ground state.", "The crystal lies 12 meV per atom above another structure of this formula, one built by analogy with a form of Sc₂AsSe, in space group P6_3/mmc."]}, "run_times": {"this_property": ["Our DFT code, r²SCAN single point with density of states (4 atoms, 11×11×11 k-mesh, 20×20×20 k-mesh for the density of states): 12 s on 16 vCPUs (AMD EPYC)."]}}